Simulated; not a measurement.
{"series": "dissociative adsorption, as the cover of the other sites changes (reaction: SiH₂Cl₂(g) → SiH₂Cl* + Cl*; crystal: Si; face: (001)-2×1; at the two atoms of one dimer (bare Si and bare Si))", "what_changes": "the cover of the other sites", "about": "These values are gathered from the members' own records, and the series may have further members that aren't given here. A pair of members is compared in the methods that have both. The methods disagree on it if two put it in opposite orders, each by more than any stated margin, and it's otherwise too close to tell if one is within that margin. Signs are counted likewise. A percentage is null where the mean size is within the margin. Agreement between methods doesn't show that they're right.", "quantities": [{"quantity": "the barrier from the lowest earlier minimum on the surface to the saddle, in eV", "methods_and_checks": ["Plane-wave PAW DFT on slabs in the DFT code, with no zero-point terms. A learned potential proposed the structures, r²SCAN+rVV10 converged them, and any other method is a single point on those. This sort of step missed our check against measurements. Against 3 measured activation energies of hydrides' and HCl's sticking on Si(001) and Ge(001), with zero-point terms added and the lowest of our mechanisms for each, r²SCAN+rVV10 was off by 0.33 eV on average (98% of their mean size), and too low in each. On the same structures the error was 0.26 eV (77%) in HSE06-D3(BJ), 0.21 eV (62%) in rev-vdW-DF2, 0.19 eV (57%) in RPBE. An apparent activation energy of sticking is only a rough measure of the saddle's energy from the gas. RPBE has no dispersion term, so can put a state that dispersion binds, as it does a large adsorbed molecule, far too high. The methods' agreement is therefore also counted without it. A value “on a cluster” is a hybrid's on the slab, corrected to the named method on a cluster that is cut from it, and so isn't independent of that hybrid's."], "members": [{"member": "Br", "r²SCAN+rVV10": 0.15, "CCSD(T) on a cluster": 0.26, "HSE06-D3(BJ)": 0.17, "rev-vdW-DF2": 0.18, "RPBE": 0.18, "ωB97M-V on a cluster": 0.28}, {"member": "Cl", "r²SCAN+rVV10": 0.14, "CCSD(T) on a cluster": 0.24, "HSE06-D3(BJ)": 0.14, "rev-vdW-DF2": 0.17, "RPBE": 0.17, "ωB97M-V on a cluster": 0.25}, {"member": "H", "r²SCAN+rVV10": 0.05, "CCSD(T) on a cluster": 0.12, "HSE06-D3(BJ)": 0.01, "rev-vdW-DF2": 0.08, "RPBE": 0.07, "ωB97M-V on a cluster": 0.1}], "agreement": {"margin": 0.03, "all methods but CCSD(T) on a cluster and RPBE and ωB97M-V on a cluster": {"on_each_member's_sign": {"agree": 2, "disagree": 0, "too_close_to_tell": 1}, "on_each_pair's_order": {"agree": 2, "disagree": 0, "too_close_to_tell": 1}}, "all methods": {"on_each_member's_sign": {"agree": 2, "disagree": 0, "too_close_to_tell": 1}, "on_each_pair's_order": {"agree": 2, "disagree": 0, "too_close_to_tell": 1}}, "HSE06-D3(BJ) against r²SCAN+rVV10": {"on_each_member's_sign": {"agree": 2, "disagree": 0, "too_close_to_tell": 1}, "on_each_pair's_order": {"agree": 2, "disagree": 0, "too_close_to_tell": 1}, "mean_difference": -0.00667, "mean_absolute_difference_as_percent_of_the_mean_size": 17.6, "mean_absolute_difference_in_changes_between_members_as_percent_of_their_mean_size": 60.0}, "rev-vdW-DF2 against r²SCAN+rVV10": {"on_each_member's_sign": {"agree": 3, "disagree": 0}, "on_each_pair's_order": {"agree": 2, "disagree": 0, "too_close_to_tell": 1}, "mean_difference": 0.03, "mean_absolute_difference_as_percent_of_the_mean_size": 26.5, "mean_absolute_difference_in_changes_between_members_as_percent_of_their_mean_size": 0.0}, "CCSD(T) on a cluster against r²SCAN+rVV10": {"on_each_member's_sign": {"agree": 3, "disagree": 0}, "on_each_pair's_order": {"agree": 2, "disagree": 0, "too_close_to_tell": 1}, "mean_difference": 0.0933, "mean_absolute_difference_as_percent_of_the_mean_size": 82.4, "mean_absolute_difference_in_changes_between_members_as_percent_of_their_mean_size": 40.0}, "RPBE against r²SCAN+rVV10": {"on_each_member's_sign": {"agree": 3, "disagree": 0}, "on_each_pair's_order": {"agree": 2, "disagree": 0, "too_close_to_tell": 1}, "mean_difference": 0.0267, "mean_absolute_difference_as_percent_of_the_mean_size": 23.5, "mean_absolute_difference_in_changes_between_members_as_percent_of_their_mean_size": 10.0}, "ωB97M-V on a cluster against r²SCAN+rVV10": {"on_each_member's_sign": {"agree": 3, "disagree": 0}, "on_each_pair's_order": {"agree": 2, "disagree": 0, "too_close_to_tell": 1}, "mean_difference": 0.0967, "mean_absolute_difference_as_percent_of_the_mean_size": 85.3, "mean_absolute_difference_in_changes_between_members_as_percent_of_their_mean_size": 80.0}}}, {"quantity": "the largest rise on the whole way from the reactants to the products, any desorption included, in eV", "methods_and_checks": ["Plane-wave PAW DFT on slabs in the DFT code, with no zero-point terms. A learned potential proposed the structures, r²SCAN+rVV10 converged them, and any other method is a single point on those. This sort of step missed our check against measurements. Against 3 measured activation energies of hydrides' and HCl's sticking on Si(001) and Ge(001), with zero-point terms added and the lowest of our mechanisms for each, r²SCAN+rVV10 was off by 0.33 eV on average (98% of their mean size), and too low in each. On the same structures the error was 0.26 eV (77%) in HSE06-D3(BJ), 0.21 eV (62%) in rev-vdW-DF2, 0.19 eV (57%) in RPBE. An apparent activation energy of sticking is only a rough measure of the saddle's energy from the gas. RPBE has no dispersion term, so can put a state that dispersion binds, as it does a large adsorbed molecule, far too high. The methods' agreement is therefore also counted without it. A value “on a cluster” is a hybrid's on the slab, corrected to the named method on a cluster that is cut from it, and so isn't independent of that hybrid's."], "members": [{"member": "Br", "r²SCAN+rVV10": 0.15, "CCSD(T) on a cluster": 0.26, "HSE06-D3(BJ)": 0.17, "rev-vdW-DF2": 0.18, "RPBE": 0.35, "ωB97M-V on a cluster": 0.28}, {"member": "Cl", "r²SCAN+rVV10": 0.14, "CCSD(T) on a cluster": 0.24, "HSE06-D3(BJ)": 0.14, "rev-vdW-DF2": 0.17, "RPBE": 0.23, "ωB97M-V on a cluster": 0.25}, {"member": "H", "r²SCAN+rVV10": 0.05, "CCSD(T) on a cluster": 0.12, "HSE06-D3(BJ)": 0.01, "rev-vdW-DF2": 0.08, "RPBE": 0.19, "ωB97M-V on a cluster": 0.1}], "agreement": {"margin": 0.03, "all methods but CCSD(T) on a cluster and RPBE and ωB97M-V on a cluster": {"on_each_member's_sign": {"agree": 2, "disagree": 0, "too_close_to_tell": 1}, "on_each_pair's_order": {"agree": 2, "disagree": 0, "too_close_to_tell": 1}}, "all methods": {"on_each_member's_sign": {"agree": 2, "disagree": 0, "too_close_to_tell": 1}, "on_each_pair's_order": {"agree": 2, "disagree": 0, "too_close_to_tell": 1}}, "HSE06-D3(BJ) against r²SCAN+rVV10": {"on_each_member's_sign": {"agree": 2, "disagree": 0, "too_close_to_tell": 1}, "on_each_pair's_order": {"agree": 2, "disagree": 0, "too_close_to_tell": 1}, "mean_difference": -0.00667, "mean_absolute_difference_as_percent_of_the_mean_size": 17.6, "mean_absolute_difference_in_changes_between_members_as_percent_of_their_mean_size": 60.0}, "rev-vdW-DF2 against r²SCAN+rVV10": {"on_each_member's_sign": {"agree": 3, "disagree": 0}, "on_each_pair's_order": {"agree": 2, "disagree": 0, "too_close_to_tell": 1}, "mean_difference": 0.03, "mean_absolute_difference_as_percent_of_the_mean_size": 26.5, "mean_absolute_difference_in_changes_between_members_as_percent_of_their_mean_size": 0.0}, "CCSD(T) on a cluster against r²SCAN+rVV10": {"on_each_member's_sign": {"agree": 3, "disagree": 0}, "on_each_pair's_order": {"agree": 2, "disagree": 0, "too_close_to_tell": 1}, "mean_difference": 0.0933, "mean_absolute_difference_as_percent_of_the_mean_size": 82.4, "mean_absolute_difference_in_changes_between_members_as_percent_of_their_mean_size": 40.0}, "RPBE against r²SCAN+rVV10": {"on_each_member's_sign": {"agree": 3, "disagree": 0}, "on_each_pair's_order": {"agree": 2, "disagree": 0, "too_close_to_tell": 1}, "mean_difference": 0.143, "mean_absolute_difference_as_percent_of_the_mean_size": 126.5, "mean_absolute_difference_in_changes_between_members_as_percent_of_their_mean_size": 110.0}, "ωB97M-V on a cluster against r²SCAN+rVV10": {"on_each_member's_sign": {"agree": 3, "disagree": 0}, "on_each_pair's_order": {"agree": 2, "disagree": 0, "too_close_to_tell": 1}, "mean_difference": 0.0967, "mean_absolute_difference_as_percent_of_the_mean_size": 85.3, "mean_absolute_difference_in_changes_between_members_as_percent_of_their_mean_size": 80.0}}}, {"quantity": "the saddle's energy from the gas, in eV", "methods_and_checks": ["Plane-wave PAW DFT on slabs in the DFT code, with no zero-point terms. A learned potential proposed the structures, r²SCAN+rVV10 converged them, and any other method is a single point on those. This sort of step missed our check against measurements. Against 3 measured activation energies of hydrides' and HCl's sticking on Si(001) and Ge(001), with zero-point terms added and the lowest of our mechanisms for each, r²SCAN+rVV10 was off by 0.33 eV on average (98% of their mean size), and too low in each. On the same structures the error was 0.26 eV (77%) in HSE06-D3(BJ), 0.21 eV (62%) in rev-vdW-DF2, 0.19 eV (57%) in RPBE. An apparent activation energy of sticking is only a rough measure of the saddle's energy from the gas. RPBE has no dispersion term, so can put a state that dispersion binds, as it does a large adsorbed molecule, far too high. The methods' agreement is therefore also counted without it. A value “on a cluster” is a hybrid's on the slab, corrected to the named method on a cluster that is cut from it, and so isn't independent of that hybrid's."], "members": [{"member": "Br", "r²SCAN+rVV10": -0.5, "CCSD(T) on a cluster": -0.44, "HSE06-D3(BJ)": -0.7, "rev-vdW-DF2": -0.46, "RPBE": 0.35, "ωB97M-V on a cluster": -0.55}, {"member": "Cl", "r²SCAN+rVV10": -0.51, "CCSD(T) on a cluster": -0.43, "HSE06-D3(BJ)": -0.69, "rev-vdW-DF2": -0.48, "RPBE": 0.23, "ωB97M-V on a cluster": -0.55}, {"member": "H", "r²SCAN+rVV10": -0.34, "CCSD(T) on a cluster": -0.27, "HSE06-D3(BJ)": -0.52, "rev-vdW-DF2": -0.32, "RPBE": 0.19, "ωB97M-V on a cluster": -0.43}], "agreement": {"margin": 0.03, "all methods but CCSD(T) on a cluster and RPBE and ωB97M-V on a cluster": {"on_each_member's_sign": {"agree": 3, "disagree": 0}, "on_each_pair's_order": {"agree": 2, "disagree": 0, "too_close_to_tell": 1}}, "all methods": {"on_each_member's_sign": {"agree": 0, "disagree": 3}, "on_each_pair's_order": {"agree": 0, "disagree": 2, "too_close_to_tell": 1}}, "HSE06-D3(BJ) against r²SCAN+rVV10": {"on_each_member's_sign": {"agree": 3, "disagree": 0}, "on_each_pair's_order": {"agree": 2, "disagree": 0, "too_close_to_tell": 1}, "mean_difference": -0.187, "mean_absolute_difference_as_percent_of_the_mean_size": 41.5, "mean_absolute_difference_in_changes_between_members_as_percent_of_their_mean_size": 11.8}, "rev-vdW-DF2 against r²SCAN+rVV10": {"on_each_member's_sign": {"agree": 3, "disagree": 0}, "on_each_pair's_order": {"agree": 2, "disagree": 0, "too_close_to_tell": 1}, "mean_difference": 0.03, "mean_absolute_difference_as_percent_of_the_mean_size": 6.7, "mean_absolute_difference_in_changes_between_members_as_percent_of_their_mean_size": 11.8}, "CCSD(T) on a cluster against r²SCAN+rVV10": {"on_each_member's_sign": {"agree": 3, "disagree": 0}, "on_each_pair's_order": {"agree": 2, "disagree": 0, "too_close_to_tell": 1}, "mean_difference": 0.07, "mean_absolute_difference_as_percent_of_the_mean_size": 15.6, "mean_absolute_difference_in_changes_between_members_as_percent_of_their_mean_size": 11.8}, "RPBE against r²SCAN+rVV10": {"on_each_member's_sign": {"agree": 0, "disagree": 3}, "on_each_pair's_order": {"agree": 0, "disagree": 2, "too_close_to_tell": 1}, "mean_difference": 0.707, "mean_absolute_difference_as_percent_of_the_mean_size": 157.0, "mean_absolute_difference_in_changes_between_members_as_percent_of_their_mean_size": 188.2}, "ωB97M-V on a cluster against r²SCAN+rVV10": {"on_each_member's_sign": {"agree": 3, "disagree": 0}, "on_each_pair's_order": {"agree": 2, "disagree": 0, "too_close_to_tell": 1}, "mean_difference": -0.06, "mean_absolute_difference_as_percent_of_the_mean_size": 13.3, "mean_absolute_difference_in_changes_between_members_as_percent_of_their_mean_size": 29.4}}}, {"quantity": "the adsorption energy, in eV", "methods_and_checks": ["Plane-wave PAW DFT on slabs in the DFT code, with no zero-point terms. A learned potential proposed the structures, r²SCAN+rVV10 converged them, and any other method is a single point on those. This sort of step missed our check against measurements. Against 3 measured activation energies of hydrides' and HCl's sticking on Si(001) and Ge(001), with zero-point terms added and the lowest of our mechanisms for each, r²SCAN+rVV10 was off by 0.33 eV on average (98% of their mean size), and too low in each. On the same structures the error was 0.26 eV (77%) in HSE06-D3(BJ), 0.21 eV (62%) in rev-vdW-DF2, 0.19 eV (57%) in RPBE. An apparent activation energy of sticking is only a rough measure of the saddle's energy from the gas. RPBE has no dispersion term, so can put a state that dispersion binds, as it does a large adsorbed molecule, far too high. The methods' agreement is therefore also counted without it. A value “on a cluster” is a hybrid's on the slab, corrected to the named method on a cluster that is cut from it, and so isn't independent of that hybrid's."], "members": [{"member": "Br", "r²SCAN+rVV10": -0.65, "CCSD(T) on a cluster": -0.7, "HSE06-D3(BJ)": -0.86, "rev-vdW-DF2": -0.64, "RPBE": 0.17, "ωB97M-V on a cluster": -0.83}, {"member": "Cl", "r²SCAN+rVV10": -0.65, "CCSD(T) on a cluster": -0.67, "HSE06-D3(BJ)": -0.83, "rev-vdW-DF2": -0.64, "RPBE": 0.06, "ωB97M-V on a cluster": -0.8}, {"member": "H", "r²SCAN+rVV10": -0.39, "CCSD(T) on a cluster": -0.4, "HSE06-D3(BJ)": -0.54, "rev-vdW-DF2": -0.4, "RPBE": 0.12, "ωB97M-V on a cluster": -0.53}], "agreement": {"margin": 0.03, "all methods but CCSD(T) on a cluster and RPBE and ωB97M-V on a cluster": {"on_each_member's_sign": {"agree": 3, "disagree": 0}, "on_each_pair's_order": {"agree": 2, "disagree": 0, "too_close_to_tell": 1}}, "all methods": {"on_each_member's_sign": {"agree": 0, "disagree": 3}, "on_each_pair's_order": {"agree": 1, "disagree": 1, "too_close_to_tell": 1}}, "HSE06-D3(BJ) against r²SCAN+rVV10": {"on_each_member's_sign": {"agree": 3, "disagree": 0}, "on_each_pair's_order": {"agree": 2, "disagree": 0, "too_close_to_tell": 1}, "mean_difference": -0.18, "mean_absolute_difference_as_percent_of_the_mean_size": 32.0, "mean_absolute_difference_in_changes_between_members_as_percent_of_their_mean_size": 23.1}, "rev-vdW-DF2 against r²SCAN+rVV10": {"on_each_member's_sign": {"agree": 3, "disagree": 0}, "on_each_pair's_order": {"agree": 2, "disagree": 0, "too_close_to_tell": 1}, "mean_difference": 0.00333, "mean_absolute_difference_as_percent_of_the_mean_size": 1.8, "mean_absolute_difference_in_changes_between_members_as_percent_of_their_mean_size": 7.7}, "CCSD(T) on a cluster against r²SCAN+rVV10": {"on_each_member's_sign": {"agree": 3, "disagree": 0}, "on_each_pair's_order": {"agree": 2, "disagree": 0, "too_close_to_tell": 1}, "mean_difference": -0.0267, "mean_absolute_difference_as_percent_of_the_mean_size": 4.7, "mean_absolute_difference_in_changes_between_members_as_percent_of_their_mean_size": 15.4}, "RPBE against r²SCAN+rVV10": {"on_each_member's_sign": {"agree": 0, "disagree": 3}, "on_each_pair's_order": {"agree": 1, "disagree": 1, "too_close_to_tell": 1}, "mean_difference": 0.68, "mean_absolute_difference_as_percent_of_the_mean_size": 120.7, "mean_absolute_difference_in_changes_between_members_as_percent_of_their_mean_size": 119.2}, "ωB97M-V on a cluster against r²SCAN+rVV10": {"on_each_member's_sign": {"agree": 3, "disagree": 0}, "on_each_pair's_order": {"agree": 2, "disagree": 0, "too_close_to_tell": 1}, "mean_difference": -0.157, "mean_absolute_difference_as_percent_of_the_mean_size": 27.8, "mean_absolute_difference_in_changes_between_members_as_percent_of_their_mean_size": 15.4}}}, {"quantity": "the reaction energy, in eV", "methods_and_checks": ["Plane-wave PAW DFT on slabs in the DFT code, with no zero-point terms. A learned potential proposed the structures, r²SCAN+rVV10 converged them, and any other method is a single point on those. This sort of step missed our check against measurements. Against 3 measured activation energies of hydrides' and HCl's sticking on Si(001) and Ge(001), with zero-point terms added and the lowest of our mechanisms for each, r²SCAN+rVV10 was off by 0.33 eV on average (98% of their mean size), and too low in each. On the same structures the error was 0.26 eV (77%) in HSE06-D3(BJ), 0.21 eV (62%) in rev-vdW-DF2, 0.19 eV (57%) in RPBE. An apparent activation energy of sticking is only a rough measure of the saddle's energy from the gas. RPBE has no dispersion term, so can put a state that dispersion binds, as it does a large adsorbed molecule, far too high. The methods' agreement is therefore also counted without it. A value “on a cluster” is a hybrid's on the slab, corrected to the named method on a cluster that is cut from it, and so isn't independent of that hybrid's."], "members": [{"member": "Br", "r²SCAN+rVV10": -2.19, "CCSD(T) on a cluster": -2.24, "HSE06-D3(BJ)": -2.39, "rev-vdW-DF2": -1.98, "RPBE": -1.03, "ωB97M-V on a cluster": -2.28}, {"member": "Cl", "r²SCAN+rVV10": -2.28, "CCSD(T) on a cluster": -2.31, "HSE06-D3(BJ)": -2.45, "rev-vdW-DF2": -2.09, "RPBE": -1.26, "ωB97M-V on a cluster": -2.35}, {"member": "H", "r²SCAN+rVV10": -2.42, "CCSD(T) on a cluster": -2.43, "HSE06-D3(BJ)": -2.59, "rev-vdW-DF2": -2.25, "RPBE": -1.67, "ωB97M-V on a cluster": -2.5}], "agreement": {"margin": 0.03, "all methods but CCSD(T) on a cluster and RPBE and ωB97M-V on a cluster": {"on_each_member's_sign": {"agree": 3, "disagree": 0}, "on_each_pair's_order": {"agree": 3, "disagree": 0}}, "all methods": {"on_each_member's_sign": {"agree": 3, "disagree": 0}, "on_each_pair's_order": {"agree": 3, "disagree": 0}}, "HSE06-D3(BJ) against r²SCAN+rVV10": {"on_each_member's_sign": {"agree": 3, "disagree": 0}, "on_each_pair's_order": {"agree": 3, "disagree": 0}, "mean_difference": -0.18, "mean_absolute_difference_as_percent_of_the_mean_size": 7.8, "mean_absolute_difference_in_changes_between_members_as_percent_of_their_mean_size": 13.0}, "rev-vdW-DF2 against r²SCAN+rVV10": {"on_each_member's_sign": {"agree": 3, "disagree": 0}, "on_each_pair's_order": {"agree": 3, "disagree": 0}, "mean_difference": 0.19, "mean_absolute_difference_as_percent_of_the_mean_size": 8.3, "mean_absolute_difference_in_changes_between_members_as_percent_of_their_mean_size": 17.4}, "CCSD(T) on a cluster against r²SCAN+rVV10": {"on_each_member's_sign": {"agree": 3, "disagree": 0}, "on_each_pair's_order": {"agree": 3, "disagree": 0}, "mean_difference": -0.03, "mean_absolute_difference_as_percent_of_the_mean_size": 1.3, "mean_absolute_difference_in_changes_between_members_as_percent_of_their_mean_size": 17.4}, "RPBE against r²SCAN+rVV10": {"on_each_member's_sign": {"agree": 3, "disagree": 0}, "on_each_pair's_order": {"agree": 3, "disagree": 0}, "mean_difference": 0.977, "mean_absolute_difference_as_percent_of_the_mean_size": 42.5, "mean_absolute_difference_in_changes_between_members_as_percent_of_their_mean_size": 178.3}, "ωB97M-V on a cluster against r²SCAN+rVV10": {"on_each_member's_sign": {"agree": 3, "disagree": 0}, "on_each_pair's_order": {"agree": 3, "disagree": 0}, "mean_difference": -0.08, "mean_absolute_difference_as_percent_of_the_mean_size": 3.5, "mean_absolute_difference_in_changes_between_members_as_percent_of_their_mean_size": 8.7}}}]}